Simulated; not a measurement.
{"formula": "Ca4BiO(PO4)3", "space_group": "P2_1/m", "property": "vacancy", "of": {"defect": "Bi vacancy", "charge": 0}, "method": {"name": "r²SCAN supercell, relaxed in a fixed cell", "program": "dft", "known_error": "In 25 pure metals the vacancy's energy was 0.3 eV from the measured one on average and up to 1.1 eV off, and five vacancies other than O's in compounds with a gap were 0.2 to 1.1 eV too low; no alloy or metallic compound was checked, and of magnetic compounds only two oxides, whose O vacancies were 0.3 and 0.9 eV too high."}, "notes": ["Only the neutral defect was calculated, though in a crystal with a gap a charged one may cost less.", "The values leave out spin–orbit coupling.", "The remaining notes are on the crystal's structure and ground state.", "With spin–orbit coupling a gap in r²SCAN is usually too narrow, so it needn't be nearer the real one than the gap without."], "caution": "The crystal's structure or ground state is in some doubt; see the notes after the results.", "values": {"formation_energy_with_its_atom_put_in_its_element_eV": null, "element_as": null, "change_of_net_moment_muB": null}, "structure": {"cell": {"a": 9.425, "b": 6.919, "c": 9.451, "beta": 119.77}, "sites": [["Ca", "2e", 0.0004, 0.25, 0.2648], ["Ca", "2e", 0.7553, 0.25, 0.503], ["Ca", "4f", 0.3374, 0.5022, 0.1692], ["Bi", "2e", 0.2165, 0.25, 0.7171], ["P", "2e", 0.0293, 0.25, 0.9032], ["P", "2e", 0.3732, 0.25, 0.4671], ["P", "2e", 0.5987, 0.25, 0.1303], ["O", "2e", 0.122, 0.25, 0.0903], ["O", "2e", 0.4102, 0.25, 0.0406], ["O", "2e", 0.4642, 0.25, 0.3691], ["O", "2e", 0.4966, 0.25, 0.6507], ["O", "2e", 0.6673, 0.25, 0.0132], ["O", "2e", 0.8442, 0.25, 0.8318], ["O", "2e", 0.9963, 0.25, 0.5033], ["O", "4f", 0.0856, 0.0719, 0.843], ["O", "4f", 0.2616, 0.0706, 0.4164], ["O", "4f", 0.3426, 0.5718, 0.7563]], "relaxed_in": "r²SCAN", "starting_structure": "a guess, made by putting other elements into another crystal's structure, and relaxing or resizing it with learned potentials"}, "ground_state": {"method": "r²SCAN", "program": "dft", "energy_above_hull_meV_per_atom": 1, "magnetic_order": "none"}, "notes_on_the_results": {"notes": ["Its energy isn't settled. Of the 83 atoms over 5.1 Å away, it moves 2 by more than the 0.5 Å that is allowed. The largest such move is O's 0.80 Å, so the supercell may be too small for it, or the crystal unstable. In a supercell of 126 atoms that repeats every 11.7 Å, the calculation gave 4.53 eV for the vacancy, against rhombohedral Bi (space group R-3m). The cell's net moment changed by 1.00 μB. A lone vacancy's energy in this crystal may be very different, so nothing here counts as a value. A learned potential (PET-OMat) gave DFT its first guess. Eight further starting structures for DFT had a new bond between two of the vacancy's anions, or one anion moved into the empty site. Those gave no clearly lower form.", "The remaining notes are on the crystal's structure and ground state.", "The ground state's band edges weren't searched for again with spin–orbit coupling, so its gap with that may be too wide.", "Without spin–orbit coupling, a wide gap in r²SCAN of an oxide of Bi is typically within about 10% of the measured edge of absorption."]}, "run_times": {"this_property": ["The learned potential PET-OMat, relaxations of a supercell with a vacancy (125 atoms, 1 defect position): 6.0 min on 16 vCPUs (AMD EPYC).", "r²SCAN relaxation in a fixed cell, 23 runs (4 k-points): from 52 s (126 atoms, 10 steps) to 14 min (125 atoms, spin-polarised, 18 steps) on 16 vCPUs, summing to 73 min.", "r²SCAN single point, 25 runs: from 19 s (42 atoms, 36 k-points) to 4.1 min (125 atoms, 4 k-points, spin-polarised) on 16 vCPUs, summing to 42 min.", "r²SCAN single point (42 atoms, 12 k-points): 40 s on 4 vCPUs (Intel Xeon).", "Together these used 32 vCPU-hours.", "Its runs, timed or not, include those on the perfect crystal, but not any shared ones behind its element's energy."]}}